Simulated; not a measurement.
{"fragment": "Ni(CH3CH(CH2)CH3)(tmeda)Cl", "formula": "NiC10H25N2Cl", "abbreviations": {"CH3CH(CH2)CH3": "isobutyl, C4H9", "tmeda": "tetramethylethylenediamine, C6H16N2"}, "face": "Ni₂Al₃(10-11)", "about": "Part of a network of reactions for the thermal atomic layer deposition of Ni2Al3 on itself. The slab was cut from the crystal at rev-vdW-DF2's lattice (a = 4.023, c = 4.895 Å), and is 8.5 Å thick, with its lowest 56% of atoms held and Al outermost. In rev-vdW-DF2 it had the lowest surface energy of 27 endings of 9 low-index faces that aren't polar, each in its smallest cell, at chemical potentials midway between those of the film's equilibria with its two neighbouring solids. In rev-vdW-DF2's tests of this slab with Cl, CO and an adatom, a finer k-mesh than the energies' moved an energy of adsorption by up to 0.01 eV (0.9%), a wider cell (where the site was the same) by 0.01 eV (0.9%), and more held layers by 0.04 eV (2.9%), where the percentages are of those energies' mean size.", "method": "Plane-wave PAW DFT. rev-vdW-DF2 made the structures and vibrations, from starts that learned potentials proposed, and r²SCAN+rVV10, optB88-vdW and RPBE are single points on those structures. optB88-vdW is close kin to rev-vdW-DF2, so their agreement shows little, and RPBE has no dispersion, so it binds large fragments too weakly. A star marks what is adsorbed. Each fragment is alone in its cell on a clean face, where a film that grows is crowded and rough. Energies are electronic, with no zero-point energy unless they say so. The slab is Al96Ni48, with its lowest 80 atoms held, in a cell of 1.93 nm² by 30 Å, with a dipole correction. Its k-mesh is 2×2 shifted for structures and 3×3 for energies, which are extrapolated from a Gaussian smearing of 0.2 eV. Each energy had a search for lower electronic states. rev-vdW-DF2's also tested for a magnet, and the other methods have spin only where it found one. Free molecules and solids were relaxed in rev-vdW-DF2 too, in cells and meshes of their own, and each method has one cutoff for them and the slab. Atoms count as bonded within 1.22 times the sum of their covalent radii plus 0.1 Å, and hollows of different stacking aren't told apart. Wavenumbers are with the slab held still, so by the reduced mass the stretch of a bond to one of its atoms is too low, by up to about half where that atom is much the lighter.", "search": "The learned potential PET-MAD relaxed 112 starts, which were made by docking it at random sites. It then tried 96 changes to the lowest. Another learned potential relaxed 144 more starts. DFT relaxed 5 of the proposed structures.", "known_errors": ["Against 9 binding energies of H, O and small molecules on Ru, Rh and Ir, derived from measurements, the mean absolute error was 0.33 eV (29% of the mean size) in rev-vdW-DF2, 0.49 (43%) in r²SCAN+rVV10, 0.33 (29%) in optB88-vdW and 0.29 (25%) in RPBE. In rev-vdW-DF2, all of them were too strong. RPBE's error is mostly that of NH₃ and two alkanes, which it binds too weakly or not at all. In rev-vdW-DF2, 7 differences between them of over 0.2 eV (0.61 on average) were 25% off, and 100% had the right sign. So rev-vdW-DF2 missed our pass mark (0.2 eV and 25%, with differences under 50% off and 85% right in sign). Trends between faces are barely tested. No measured case had a halogen, a precursor or a large ligand, or was on Mo or a compound.", "In all 26 whole reactions that were checked against tabulated enthalpies (of metal halides, carbonyls and RuO₄), all four methods put the way from the gaseous precursor to the film too far uphill, by a mean 1.6 to 1.9 eV a molecule (47% to 57% of the mean size). Their spread doesn't show this error, and how it's shared among the steps is unknown.", "A random 75 early fragments were searched again, about three times as hard and from another seed. In rev-vdW-DF2 that found a state over 0.1 eV lower (3% of a mean formation energy) in 6 of them, by at most 0.8 eV. The larger ones among them had had about 50 to 65 starts on PET-MAD, where later ones have 112."], "first_starts_that_became_something_else_on_PET-MAD": {"Ni(CH3CH(CH2)CH3)(tmeda)* + Cl*": 14, "Ni(tmeda)* + CH3CH(CH2)CH3* + Cl*": 14, "Ni(CH3CH(CH2)CH3)Cl* + tmeda*": 11, "Ni(tmeda)Cl* + CH3CH(CH2)CH3*": 9}, "formation_energy_eV": {"reaction": "Ni(solid) + 10 CH4(g) + 2 NH3(g) + HCl(g) → Ni(CH3CH(CH2)CH3)(tmeda)Cl* + 11 H2(g)", "rev-vdW-DF2": 6.82, "r²SCAN+rVV10": 7.39, "optB88-vdW": 6.42, "RPBE": 10.64, "range": "4.22 eV, 54% of their mean size (0.97 eV without RPBE)", "signs": "agree"}, "in_rev-vdW-DF2": {"bonded": "C to 1 Al; Cl to 1 Al", "bonds_to_the_slab_Å": {"C2–Al(s)": [2.08], "Cl39–Al(s)": [2.29]}, "own_bonds_Å": {"Ni1–C2": 2.19, "Ni1–H4": 1.82, "C2–H4": 1.14, "C2–C5": 1.54, "C5–C7": 1.53, "C5–C11": 1.53, "Ni1–N19": 2.07, "C15–N19": 1.48, "N19–C20": 1.48, "N19–C24": 1.48, "C24–C27": 1.52, "Ni1–N30": 2.07, "C27–N30": 1.48, "N30–C31": 1.48, "N30–C35": 1.48, "Ni1–Cl39": 2.52}, "bader_charge_e": -0.93, "bader_charges_e": {"Ni1": 0.55, "C2": -0.64, "C5": 0.08, "C7": 0.02, "C11": 0.02, "C15": 0.31, "N19": -0.93, "C20": 0.3, "C24": 0.31, "C27": 0.31, "N30": -0.93, "C31": 0.3, "C35": 0.29, "Cl39": -0.83}, "work_function_eV": {"clean": 3.88, "with_it": 2.59}, "moment_of_the_cell_μB": 0.91, "largest_move_of_a_slab_atom_Å": 0.42, "structure_Å": "Ni1 0.00 0.00 3.83; C2 1.62 -0.08 2.37; H3 1.21 -1.05 2.79; H4 0.88 0.78 2.44; C5 2.99 0.27 2.98; H6 3.69 0.51 2.14; C7 2.96 1.53 3.84; H8 3.97 1.79 4.20; H9 2.58 2.39 3.27; H10 2.30 1.39 4.71; C11 3.60 -0.92 3.72; H12 3.64 -1.80 3.07; H13 4.63 -0.69 4.05; H14 3.00 -1.17 4.61; C15 0.77 -0.79 6.57; H16 0.51 -1.18 7.57; H17 1.07 0.26 6.65; H18 1.62 -1.35 6.17; N19 -0.37 -0.93 5.64; C20 -0.69 -2.36 5.51; H21 -0.93 -2.81 6.50; H22 -1.55 -2.49 4.83; H23 0.17 -2.89 5.08; C24 -1.55 -0.19 6.17; H25 -2.44 -0.57 5.64; H26 -1.70 -0.40 7.25; C27 -1.39 1.30 5.92; H28 -2.27 1.85 6.31; H29 -0.51 1.68 6.45; N30 -1.20 1.55 4.48; C31 -0.59 2.88 4.27; H32 -0.45 3.05 3.19; H33 0.39 2.92 4.77; H34 -1.24 3.69 4.67; C35 -2.51 1.54 3.78; H36 -2.35 1.70 2.71; H37 -3.00 0.56 3.90; H38 -3.17 2.34 4.17; Cl39 -1.50 -1.38 2.35; Al(s) 1.60 -0.38 0.31; Al(s) -1.38 -0.90 0.11"}, "doubts": ["Some of these results are doubtful; see the notes after them."], "notes_on_the_results": {"doubts": ["It has a moment in r²SCAN+rVV10 that differs from rev-vdW-DF2's by over 2 μB, so that energy may include the slab's own magnetism.", "In DFT 4 of its 5 starts didn't stay whole, and the lowest of those became Ni(tmeda)* + CH3CH(CH2)CH3* + Cl*, so this minimum may be a high and short-lived one, whose energy is no guide to how strongly the face binds it."]}, "run_times": ["a search for a fragment's poses with the learned potential PET-MAD (183 atoms): 1,720 s on 16 vCPUs (AMD EPYC).", "relaxations with a learned potential, and not DFT (183 atoms): 25 s on one shared H100.", "rev-vdW-DF2 relaxation of a slab, 6 runs (144 to 183 atoms): 128 to 4,043 s each on 16 vCPUs (AMD EPYC, Intel Xeon).", "a run of the DFT code that needed more memory (144 atoms): 572 s on 16 vCPUs (Intel Xeon).", "rev-vdW-DF2 single point on a slab, with a search for lower electronic states, 2 runs (144 to 183 atoms): 340 to 515 s each on 32 vCPUs (AMD EPYC).", "r²SCAN+rVV10 single point on a slab, with a search for lower electronic states (144 atoms): 364 s on 16 vCPUs (Intel Xeon).", "optB88-vdW single point on a slab, with a search for lower electronic states (144 atoms): 301 s on 16 vCPUs (Intel Xeon).", "RPBE single point on a slab, with a search for lower electronic states (144 atoms): 268 s on 16 vCPUs (Intel Xeon).", "rev-vdW-DF2 single point on a slab, with a search for lower electronic states (144 atoms): 91 s on 16 vCPUs (Intel Xeon).", "rev-vdW-DF2 force constants of an adsorbate by finite differences in the DFT code, 7 runs (183 atoms): 2,242 to 4,974 s each on 16 vCPUs (AMD EPYC, Intel Xeon).", "r²SCAN+rVV10 single point on a slab, with a search for lower electronic states (183 atoms): 1,376 s on 32 vCPUs (Intel Xeon).", "optB88-vdW single point on a slab, with a search for lower electronic states (183 atoms): 276 s on 32 vCPUs (AMD EPYC).", "RPBE single point on a slab, with a search for lower electronic states (183 atoms): 231 s on 32 vCPUs (AMD EPYC)."]}